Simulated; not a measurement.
{"formula": "La3Rh3Si2", "space_group": "Pnma", "property": "phonon-limited electrical resistivity", "method": {"name": "An attempt at harmonic phonons and their coupling to the electrons by linear response in PBEsol, without spin–orbit coupling, and then at the Boltzmann equation, whose result our own script scales to the converged plasma energy", "program": "dft", "known_error": "In our tests on 16 compounds, which were without spin–orbit coupling, it gave 0.45 to 1.6 times the measured resistivities, and typically 0.75 times. Those runs had passed the checks that this one failed."}, "notes": ["It's in PBEsol since the DFT code's linear response in r²SCAN, as we've set it up, could have outlasted the time that we give a run."], "caution": "Some of these results are doubtful; see the notes after them.", "structure": {"cell": {"a": 7.846, "b": 14.988, "c": 5.921}, "sites": [["La", "4c", 0.1563, 0.25, 0.1231], ["La", "8d", 0.0236, 0.1077, 0.6504], ["Rh", "4c", 0.318, 0.25, 0.5424], ["Rh", "8d", 0.1539, 0.0379, 0.1044], ["Si", "8d", 0.1341, 0.5931, 0.8604]], "relaxed_in": "r²SCAN", "starting_structure": "a calculated one from the Materials Project"}, "values": {"resistivity_300K_microohm_cm": null}, "ground_state": {"method": "r²SCAN", "program": "dft", "energy_above_hull_meV_per_atom": 3, "magnetic_order": "none"}, "notes_on_the_results": {"notes": ["No value is given. It is a semimetal or a poor metal, with a plasma energy of 1.0 eV in PBEsol, whose few carriers depend too much on the functional and the mesh.", "The run's numbers follow all the same. They may be far off.", "The DFT code relaxed the crystal again in PBEsol, where its volume is 4.2% smaller. Linear response gave its harmonic phonons and their coupling to the electrons, on a mesh that stands for a supercell 14 Å wide. The electrons' smearing of 0.4 eV, with which the phonons were calculated, can hide a weak charge-density wave. For the sums over the Fermi surface, the phonons and their coupling were interpolated onto a much denser mesh.", "By the Boltzmann equation, phonons give a perfect crystal 461 μΩ cm at 300 K, as the inverse of its mean conductivity. It is 448 along a, 364 along b and 653 along c.", "Carriers, in PBEsol: a plasma energy of 0.97 eV, 0.43 states per eV per atom at the Fermi level, and a root mean square speed of 0.13 × 10⁶ m/s. The plasma energy is a root mean square over directions. It is 1.02 along a, 1.02 along b and 0.871 along c. The density of states is averaged over much less than 0.1 eV, and a mean over that range differs from it.", "Scattering: λ = 0.43, and λ_tr = 0.44 with each collision counted by how much it turns the current. Half of λ_tr comes from phonons under 8.4 meV. The lifetime, by Drude's formula, is 11.2 fs.", "In μΩ cm, the resistivity is 1207 λ_tr over the square of the plasma energy in eV, times 0.98 for how fully 300 K excites the phonons, and times 0.84 for the rest: the current favours the states that scatter least, and the bands change within kT of the Fermi level. With only the temperature and the phonons' excitation changed, as in Ziman's formula, it rises by 0.347% per K at 300 K, and falls to 96.7 μΩ cm at 77 K, where that formula errs high. Half of the resistivity at 77 K comes from phonons under 7.5 meV.", "The mean free path, weighted by the current, is 1.30 nm. That is so short that a real crystal's resistivity would begin to saturate, below this value. A square wire 8 nm wide along b, the best of three directions at right angles, would have 408 μΩ cm, if its walls scatter every electron diffusely. Wires in other directions may differ: in our two tests on cubic metals, they gave up to 7% more in NiAl, and about twice as much in ReO₃.", "By Drude's formula, the resistivity is scaled from the plasma energy on the Fermi surface's mesh to the converged one. The mean free path isn't scaled, and its change with the mesh isn't given. With an eighth of the points on the mesh for the Fermi surface, the resistivity comes out 1% lower, and the wire's differs by 1%. The full mesh's density of states is within 3% of the converged one. The phonons' own mesh wasn't refined. At q = (0, 0.5, 0), q = (0, 0.5, 0.5), q = (0.5, 0, 0), q = (0.5, 0, 0.5), q = (0.5, 0.5, 0) and q = (0.5, 0.5, 0.5) in the reciprocal axes of the cell that is given, where a distortion would double the primitive cell, the phonons are merely interpolated, so an instability there could be missed."]}, "run_times": {"this_property": ["PBEsol single point (32 atoms, 18 k-points): 27 s on 4 vCPUs (Intel Xeon).", "PBEsol single point (32 atoms, 140 k-points): 11 s on 16 vCPUs (AMD EPYC).", "PBEsol relaxation (32 atoms, 60 k-points, 7 steps): 48 s on 16 vCPUs (Intel Xeon).", "PBEsol DFPT electron–phonon coupling with its ground state, Boltzmann resistivity and Eliashberg equations (32 atoms, 32 k-points, 4-point q-mesh, 864-point fine k- and q-mesh): 2.7 h on 60 vCPUs (Intel Xeon).", "Together these used 161 vCPU-hours."]}}